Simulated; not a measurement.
{"material": "amorphous SiO₂/largely crystalline HfO₂ with an oxide layer of 50% P and 50% Tc", "family": "dipole layers between amorphous silica and largely crystalline hafnia", "design": {"dopant": "P", "codopant": "Tc", "share": 50}, "added_cations_1e14_per_cm2": {"P": 3.63, "Tc": 3.63}, "method": "Learned potentials made this structure. NEP89 quenched the two films, and PET-MAD relaxed them, and then, with every mass set to 25 u, melted the middle of the stack at 5000 K, held it at 3200 K for 4.5 ps, cooled it to 1400 K in 9 ps and then to 100 K, and relaxed it. r²SCAN at 500 eV (PAW, Γ point, dipole correction) then relaxed it for up to 12 steps, towards 0.12 eV/Å. Atoms tagged 0 stayed where the potentials put them, and those tagged 2 moved as one body. The undoped stacks' and crystalline oxides' values were calculated beforehand in the DFT code, with the same PAW files. A threshold shift is the vacuum step of a blank, which is the same stack with a layer of HfO₂, less this stack's. In trials with P alone, no chain of bonds joined the silica to the hafnia in 3 of 16 cells. The shift of such a cell is that of two separate faces with the oxide between them, and not of a bonded gate stack. In trials with Tc alone, no chain of bonds joined the silica to the hafnia in 8 of 11 cells. The shift of such a cell is that of two separate faces with the oxide between them, and not of a bonded gate stack.", "check_against_measurements": "This method missed its check: for six elements, differences between mean shifts were 0.32 V off, where 0.25 was allowed and predicting no change gives 0.44. That supports a large change's direction, and not its size. The other quantities are unchecked. No measured shift was compared for P. No measured shift was compared for Tc.", "limits": "There is no silicon channel, gate metal or fixed charge, and the layer was put at the interface by hand. The potentials have no explicit long-range electrostatics. PET-MAD's energies favour large dipoles more than r²SCAN's do, so it probably exaggerates differences between layers. The slab's free faces can set its gap. The melt's height is fixed by an assumed volume for each oxide, which the added thickness mostly repeats.", "note": "This is one small glass. Its step scatters from glass to glass by 0.6 to 1.2 V, depending on the layer, so only the mean of many is a prediction. A state's shares are as the DFT code divides it among the atoms, and another division would give other shares.", "zero_of_the_shifts": "The blank only adds HfO₂ to HfO₂, which should shift nothing, yet its vacuum step lies 0.26 ± 0.05 V from that of the stack with no layer, for an unknown cause. So the zero of these shifts is unsure by about that much, and those from the blank were mostly more negative than the measured ones.", "left_out_of_the_mean_because": "the gap was under 0.2 eV", "r2SCAN": {"vacuum_step_hafnia_less_silica_eV": -1.846, "slab_gap_eV": 0.004, "highest_filled_state_shares": {"Si": 0.01, "O": 0.43, "Hf": 0.02, "Tc": 0.54, "P": 0.01}, "lowest_empty_state_shares": {"Si": 0.01, "O": 0.44, "Hf": 0.03, "Tc": 0.52, "P": 0.0}, "threshold_shift_V": -0.067, "largest_force_left_eV_per_angstrom": 0.115, "dopants": {"P": {"effective_coordination_number": 3.9, "oxygen_bond_angstrom": 1.534, "share_of_its_oxygens_on_Si": 0.12, "share_of_its_oxygens_on_Hf": 0.62}, "Tc": {"effective_coordination_number": 3.93, "oxygen_bond_angstrom": 1.743, "share_of_its_oxygens_on_Si": 0.12, "share_of_its_oxygens_on_Hf": 0.41}}, "Si_O_Si_bridges": 45, "oxygens_on_one_Si": 6, "O_O_bonds": 1}, "structure_from_the_learned_potentials": {"cell_angstrom": [10.5, 10.5, 31.0], "elements": "Si Si O O O O Si Si O Si Si Si O O Si O O O O O Si Si Si O Si Si O O Si Si O Si O O O O O Si Si O O O O O O O O O O O Si O Si O O O Si O O O Si O O O O O O O O Si Si O O O O O O O O Hf Hf O Hf Hf O O Hf O O Hf Hf O O O Hf O O O O O O O Hf O O Hf Hf Hf Hf O O Hf Hf O O O Hf Hf O O O O O O Hf O O Hf Hf O O O O Hf O O Hf O O O Hf O Hf O O Tc Tc O O O O O O P O O P O P O P Tc O O O O O O O O O O O Tc O O", "tags": "01010001011101111101010101100000111011110001101110110101101000011001101012222211222222211221121212121111111222211221222111212212121221111122111111111111111111111111111111111111", "positions_angstrom": [[0.085, 1.847, 6.181], [1.008, 8.118, 9.235], [5.733, 1.923, 8.844], [1.269, 2.882, 11.338], [9.48, 2.924, 5.55], [9.494, 8.159, 6.121], [8.336, 3.964, 6.177], [1.515, 8.463, 13.298], [6.788, 7.422, 5.892], [2.891, 3.008, 11.306], [6.839, 2.006, 10.056], [3.651, 0.064, 12.422], [6.843, 3.628, 5.602], [3.48, 6.81, 11.21], [4.535, 8.025, 11.02], [3.192, 4.392, 12.174], [5.779, 7.805, 12.024], [9.564, 7.408, 16.067], [8.656, 5.58, 6.073], [8.033, 7.58, 13.499], [0.212, 9.227, 6.472], [0.209, 4.062, 11.041], [4.4, 2.756, 8.449], [9.307, 4.037, 11.904], [8.275, 7.118, 6.553], [8.716, 6.926, 9.594], [1.401, 8.81, 10.73], [4.267, 8.167, 5.11], [3.259, 9.254, 5.86], [3.869, 7.798, 8.228], [1.657, 8.867, 5.749], [5.261, 3.991, 5.864], [0.341, 6.871, 18.305], [8.289, 5.412, 9.894], [0.505, 8.643, 11.923], [4.216, 2.88, 5.238], [4.056, 9.561, 11.22], [6.436, 0.724, 12.907], [7.272, 7.206, 12.129], [3.594, 3.179, 9.82], [1.594, 2.156, 5.632], [10.28, 0.24, 5.985], [2.362, 7.375, 8.656], [4.906, 7.95, 9.452], [2.565, 9.713, 13.27], [8.092, 7.309, 8.174], [8.342, 1.718, 9.473], [3.319, 1.558, 11.889], [6.859, 3.462, 10.761], [3.715, 9.208, 7.431], [7.916, 4.58, 11.223], [8.108, 7.761, 10.841], [5.203, 6.975, 5.789], [7.162, 5.591, 12.21], [8.313, 3.641, 7.758], [7.386, 9.988, 13.197], [7.77, 8.918, 14.342], [0.012, 2.103, 7.783], [10.315, 7.073, 9.461], [4.516, 6.73, 7.229], [3.172, 1.799, 5.909], [5.078, 5.465, 5.164], [3.427, 1.845, 7.52], [1.034, 5.457, 11.295], [10.2, 3.758, 9.55], [3.462, 0.288, 5.353], [4.916, 3.97, 7.476], [7.002, 1.903, 13.958], [6.51, 1.042, 11.327], [9.313, 2.744, 8.651], [2.448, 5.871, 12.033], [0.502, 9.185, 8.091], [8.382, 0.029, 19.886], [4.37, 4.252, 24.077], [1.893, 2.496, 25.835], [4.702, 6.002, 25.889], [9.952, 2.494, 25.89], [1.893, 5.999, 25.836], [8.162, 7.866, 19.959], [6.82, 4.659, 17.838], [3.259, 9.498, 24.362], [7.142, 9.5, 25.834], [5.847, 7.748, 25.464], [0.596, 4.244, 25.464], [4.37, 0.75, 24.078], [1.842, 7.749, 23.876], [0.595, 7.745, 25.463], [0.5, 0.043, 19.866], [3.209, 0.824, 20.219], [0.598, 0.745, 25.465], [8.51, 9.497, 24.362], [7.072, 6.749, 17.922], [2.76, 5.974, 22.131], [9.622, 0.746, 24.077], [4.351, 6.063, 20.246], [7.092, 7.745, 23.876], [2.969, 5.648, 15.965], [1.893, 9.497, 25.835], [3.068, 9.615, 22.151], [7.144, 6.0, 25.836], [6.158, 2.621, 21.379], [5.813, 7.777, 19.874], [6.912, 4.552, 21.689], [0.582, 9.611, 22.226], [0.244, 7.459, 20.852], [1.851, 7.867, 21.819], [2.038, 4.117, 21.669], [3.259, 6.001, 24.362], [5.845, 0.748, 25.464], [4.701, 9.498, 25.889], [7.14, 2.497, 25.834], [9.721, 0.608, 18.388], [4.325, 9.623, 20.363], [9.953, 5.995, 25.887], [1.842, 4.248, 23.879], [9.701, 2.384, 14.695], [8.509, 2.495, 24.363], [8.51, 5.996, 24.362], [4.699, 2.501, 25.89], [8.279, 9.384, 22.221], [0.495, 1.89, 17.437], [4.395, 9.257, 18.313], [9.62, 4.244, 24.078], [2.893, 2.418, 22.272], [3.259, 2.5, 24.362], [7.092, 0.747, 23.878], [7.743, 3.775, 16.036], [5.844, 4.249, 25.465], [7.04, 0.605, 21.425], [7.09, 4.249, 23.879], [6.954, 9.195, 18.072], [1.842, 0.75, 23.877], [9.62, 7.747, 24.075], [9.748, 9.166, 20.818], [3.267, 2.607, 18.154], [8.676, 1.855, 21.987], [6.9, 7.715, 21.847], [0.948, 4.737, 20.012], [4.371, 7.75, 24.075], [9.952, 9.495, 25.889], [1.762, 0.719, 21.668], [8.121, 6.154, 22.273], [4.756, 2.403, 19.727], [5.548, 6.146, 21.967], [8.89, 4.832, 18.359], [8.173, 2.253, 15.336], [5.386, 9.149, 16.81], [3.271, 7.808, 20.373], [5.068, 0.121, 16.139], [5.718, 0.602, 19.889], [10.362, 9.64, 17.047], [8.889, 4.117, 21.153], [2.434, 2.532, 15.441], [9.486, 2.736, 20.993], [9.099, 9.634, 14.956], [5.97, 2.945, 18.309], [10.114, 8.74, 15.797], [4.437, 7.632, 16.262], [7.05, 7.882, 18.882], [0.835, 8.719, 14.779], [4.143, 6.086, 16.711], [0.108, 5.236, 18.489], [0.462, 2.595, 21.529], [5.451, 5.274, 16.488], [4.02, 6.125, 18.275], [6.25, 5.044, 19.825], [9.448, 2.35, 19.536], [2.576, 0.241, 16.857], [0.9, 4.496, 17.221], [2.057, 6.917, 13.25], [5.771, 9.497, 21.836], [6.693, 8.667, 15.488], [4.945, 0.356, 13.366], [2.212, 1.868, 16.958], [3.688, 4.133, 20.459], [8.27, 1.208, 16.73]]}, "structure_after_r2SCAN": {"cell_angstrom": [10.5, 10.5, 31.0], "elements": "Si Si O O O O Si Si O Si Si Si O O Si O O O O O Si Si Si O Si Si O O Si Si O Si O O O O O Si Si O O O O O O O O O O O Si O Si O O O Si O O O Si O O O O O O O O Si Si O O O O O O O O Hf Hf O Hf Hf O O Hf O O Hf Hf O O O Hf O O O O O O O Hf O O Hf Hf Hf Hf O O Hf Hf O O O Hf Hf O O O O O O Hf O O Hf Hf O O O O Hf O O Hf O O O Hf O Hf O O Tc Tc O O O O O O P O O P O P O P Tc O O O O O O O O O O O Tc O O", "tags": "01010001011101111101010101100000111011110001101110110101101000011001101012222211222222211221121212121111111222211221222111212212121221111122111111111111111111111111111111111111", "positions_angstrom": [[0.085, 1.847, 6.181], [1.007, 8.113, 9.225], [5.733, 1.923, 8.844], [1.291, 2.836, 11.35], [9.48, 2.924, 5.55], [9.494, 8.159, 6.121], [8.336, 3.964, 6.177], [1.591, 8.404, 13.253], [6.788, 7.422, 5.892], [2.913, 2.958, 11.305], [6.857, 1.984, 10.018], [3.704, 0.011, 12.377], [6.843, 3.628, 5.602], [3.551, 6.727, 11.152], [4.572, 7.976, 10.991], [3.236, 4.33, 12.174], [5.805, 7.795, 12.016], [9.581, 7.326, 15.986], [8.656, 5.58, 6.073], [8.172, 7.57, 13.356], [0.212, 9.227, 6.472], [0.242, 4.027, 11.049], [4.4, 2.756, 8.449], [9.338, 4.039, 11.908], [8.275, 7.118, 6.553], [8.736, 6.897, 9.568], [1.387, 8.828, 10.71], [4.267, 8.167, 5.11], [3.259, 9.254, 5.86], [3.869, 7.798, 8.228], [1.657, 8.867, 5.749], [5.261, 3.991, 5.864], [0.858, 6.82, 17.836], [8.323, 5.382, 9.875], [0.54, 8.573, 11.912], [4.216, 2.88, 5.238], [4.049, 9.496, 11.17], [6.504, 0.699, 12.803], [7.295, 7.178, 12.07], [3.593, 3.165, 9.815], [1.594, 2.156, 5.632], [10.28, 0.24, 5.985], [2.362, 7.375, 8.656], [4.94, 7.925, 9.424], [2.606, 9.679, 13.236], [8.092, 7.309, 8.174], [8.356, 1.69, 9.44], [3.361, 1.508, 11.869], [6.911, 3.421, 10.757], [3.715, 9.208, 7.431], [7.946, 4.559, 11.208], [8.089, 7.746, 10.772], [5.203, 6.975, 5.789], [7.16, 5.57, 12.168], [8.313, 3.641, 7.758], [7.563, 10.038, 13.038], [7.891, 8.926, 14.154], [0.012, 2.103, 7.783], [10.335, 7.047, 9.454], [4.516, 6.73, 7.229], [3.172, 1.799, 5.909], [5.078, 5.465, 5.164], [3.427, 1.845, 7.52], [1.095, 5.408, 11.27], [10.213, 3.729, 9.563], [3.462, 0.288, 5.353], [4.916, 3.97, 7.476], [7.045, 1.955, 13.753], [6.486, 0.976, 11.219], [9.313, 2.744, 8.651], [2.518, 5.808, 11.998], [0.502, 9.185, 8.091], [8.496, 0.044, 19.511], [4.48, 4.219, 23.666], [2.003, 2.464, 25.424], [4.812, 5.968, 25.478], [10.062, 2.461, 25.479], [2.003, 5.966, 25.425], [8.282, 7.88, 19.553], [7.006, 4.699, 17.384], [3.369, 9.465, 23.951], [7.252, 9.467, 25.423], [5.957, 7.714, 25.053], [0.705, 4.211, 25.054], [4.479, 0.716, 23.667], [1.952, 7.716, 23.466], [0.704, 7.712, 25.052], [0.601, 0.112, 19.562], [3.323, 0.815, 19.833], [0.708, 0.712, 25.054], [8.62, 9.464, 23.951], [7.172, 6.781, 17.512], [2.86, 5.92, 21.732], [9.732, 0.713, 23.666], [4.494, 6.025, 19.826], [7.202, 7.712, 23.466], [3.123, 5.556, 15.59], [2.003, 9.464, 25.424], [3.172, 9.581, 21.746], [7.254, 5.967, 25.426], [6.3, 2.608, 20.954], [5.931, 7.736, 19.494], [7.046, 4.539, 21.262], [0.701, 9.547, 21.845], [0.393, 7.452, 20.371], [1.972, 7.823, 21.401], [2.193, 4.067, 21.235], [3.368, 5.968, 23.951], [5.954, 0.715, 25.054], [4.811, 9.465, 25.478], [7.25, 2.464, 25.423], [9.77, 0.67, 18.012], [4.431, 9.613, 19.947], [10.062, 5.962, 25.476], [1.952, 4.215, 23.468], [9.848, 2.14, 14.265], [8.619, 2.462, 23.952], [8.619, 5.963, 23.951], [4.809, 2.468, 25.479], [8.415, 9.354, 21.823], [0.732, 1.817, 17.097], [4.365, 9.219, 17.978], [9.73, 4.211, 23.667], [3.016, 2.384, 21.877], [3.369, 2.467, 23.951], [7.202, 0.714, 23.467], [8.033, 3.869, 15.727], [5.954, 4.216, 25.055], [7.157, 0.591, 21.022], [7.199, 4.216, 23.468], [6.998, 9.208, 17.74], [1.952, 0.717, 23.466], [9.73, 7.714, 23.664], [9.894, 9.162, 20.407], [3.532, 2.361, 17.599], [8.799, 1.856, 21.591], [7.019, 7.694, 21.435], [1.141, 4.646, 19.54], [4.48, 7.717, 23.664], [10.062, 9.462, 25.478], [1.863, 0.686, 21.245], [8.25, 6.152, 21.87], [4.925, 2.378, 19.259], [5.674, 6.105, 21.575], [9.105, 5.037, 18.047], [8.371, 2.3, 15.016], [5.44, 9.187, 16.492], [3.425, 7.757, 20.018], [5.177, 0.212, 15.939], [5.842, 0.589, 19.483], [10.441, 9.537, 16.944], [9.043, 4.134, 20.805], [2.507, 2.44, 14.961], [9.616, 2.752, 20.615], [9.22, 9.555, 14.838], [6.176, 2.987, 17.907], [10.172, 8.636, 15.702], [4.512, 7.62, 15.911], [7.154, 7.884, 18.501], [0.915, 8.578, 14.734], [4.276, 6.087, 16.311], [0.352, 5.246, 18.032], [0.584, 2.591, 21.148], [5.609, 5.301, 16.083], [4.151, 6.069, 17.881], [6.424, 5.061, 19.418], [9.557, 2.406, 19.148], [2.622, 0.064, 16.233], [0.952, 4.391, 16.735], [2.151, 6.879, 13.189], [5.906, 9.477, 21.427], [6.71, 8.681, 15.171], [5.034, 0.254, 13.28], [2.376, 1.699, 16.452], [3.842, 4.075, 20.025], [8.47, 1.269, 16.477]]}, "run_times": ["melt and quench of 2 cells with the learned potential PET-MAD, 64 runs (176 atoms): 3,109 to 8,227 s each on 4 vCPUs (AMD EPYC, Intel Xeon).", "r²SCAN relaxation, 126 runs (176 atoms): 161 to 2,006 s each on 16 vCPUs (AMD EPYC, Intel Xeon).", "HSE06 single point, 3 runs (176 atoms): 823 to 1,023 s each on 16 vCPUs (AMD EPYC)."]}